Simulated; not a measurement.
{"formula": "C9H5CrNO4", "space_group": "P2_1/c", "property": "electric field gradients and quadrupole couplings", "method": {"name": "r²SCAN+rVV10", "program": "dft", "known_error": "In our tests on 74 crystals, 83 quadrupole couplings of various elements lay typically 10% from the measured ones, and within 25% four times in five, though small ones can be far off."}, "notes": ["The gradients are for atoms at rest. Vzz is the tensor's principal value of largest size. A coupling is the size of eQVzz/h, for the isotope's tabulated quadrupole moment Q (Stone, IAEA, INDC(NDS)-0833, 2021). A site's number counts its element's sites in the structure's order.", "Our tests had no ²H, and no ¹⁴N in a molecule. Where water or a CH₃, NH₃ or NH₄ group turns, a measured coupling is an average, and can be far smaller."], "caution": "Some of these results are doubtful; see the notes after them.", "structure": {"cell": {"a": 8.034, "b": 8.649, "c": 12.199, "beta": 91.98}, "sites": [["N", "4e", 0.229, 0.0442, 0.4038], ["H", "4e", 0.0557, 0.6007, 0.828], ["H", "4e", 0.1303, 0.6673, 0.5582], ["H", "4e", 0.1807, 0.5813, 0.1518], ["H", "4e", 0.1619, 0.1018, 1.0066], ["H", "4e", 0.4654, 0.1627, 0.9863], ["Cr", "4e", 0.4415, 0.5935, 0.8856], ["C", "4e", 0.0283, 0.7469, 0.5693], ["C", "4e", 0.0574, 0.6123, 0.1215], ["C", "4e", 0.074, 0.0108, 0.367], ["C", "4e", 0.1318, 0.2107, 0.9672], ["C", "4e", 0.2584, 0.1826, 0.4509], ["C", "4e", 0.3331, 0.7257, 0.3613], ["C", "4e", 0.3653, 0.1656, 0.6706], ["C", "4e", 0.3974, 0.5524, 0.7389], ["C", "4e", 0.4325, 0.2154, 0.48], ["O", "4e", 0.2458, 0.211, 0.7103], ["O", "4e", 0.2647, 0.6081, 0.3498], ["O", "4e", 0.3665, 0.5343, 0.6466], ["O", "4e", 0.4533, 0.6182, 0.0543]], "relaxed_in": "r²SCAN+rVV10", "starting_structure": "a measured one from the Crystallography Open Database"}, "values": {"sites": {"N": {"Vzz_1e21_V_per_m2": -5.49, "asymmetry": 0.03, "Vzz_axis": "at 58° to its shortest bond (to C)", "isotope": "14N", "quadrupole_coupling_size_MHz": 2.71, "highest_NQR_line_MHz": 2.05}, "H1": {"Vzz_1e21_V_per_m2": 2.81, "asymmetry": 0.07, "isotope": "2H", "quadrupole_coupling_size_MHz": 0.194, "highest_NQR_line_MHz": 0.149}, "H2": {"Vzz_1e21_V_per_m2": 2.86, "asymmetry": 0.04, "isotope": "2H", "quadrupole_coupling_size_MHz": 0.197, "highest_NQR_line_MHz": 0.15}, "H3": {"Vzz_1e21_V_per_m2": 2.9, "asymmetry": 0.06, "isotope": "2H", "quadrupole_coupling_size_MHz": 0.2, "highest_NQR_line_MHz": 0.153}, "H4": {"Vzz_1e21_V_per_m2": 2.89, "asymmetry": 0.07, "isotope": "2H", "quadrupole_coupling_size_MHz": 0.2, "highest_NQR_line_MHz": 0.154}, "H5": {"Vzz_1e21_V_per_m2": 2.72, "asymmetry": 0.09, "isotope": "2H", "quadrupole_coupling_size_MHz": 0.188, "highest_NQR_line_MHz": 0.145}, "Cr": {"Vzz_1e21_V_per_m2": 4.05, "asymmetry": 0.71, "isotope": "53Cr", "quadrupole_coupling_size_MHz": 14.7, "highest_NQR_line_MHz": 7.93}, "C1": {"Vzz_1e21_V_per_m2": 3.89, "asymmetry": 0.03}, "C2": {"Vzz_1e21_V_per_m2": 3.16, "asymmetry": 0.11}, "C3": {"Vzz_1e21_V_per_m2": 2.9, "asymmetry": 0.98}, "C4": {"Vzz_1e21_V_per_m2": 2.89, "asymmetry": 0.18}, "C5": {"Vzz_1e21_V_per_m2": 2.44, "asymmetry": 0.98}, "C6": {"Vzz_1e21_V_per_m2": -6.24, "asymmetry": 0.07}, "C7": {"Vzz_1e21_V_per_m2": -6.16, "asymmetry": 0.14}, "C8": {"Vzz_1e21_V_per_m2": -6.57, "asymmetry": 0.31}, "C9": {"Vzz_1e21_V_per_m2": -2.82, "asymmetry": 0.51}, "O1": {"Vzz_1e21_V_per_m2": 0.32, "asymmetry": 0.98, "isotope": "17O", "quadrupole_coupling_size_MHz": 0.2, "highest_NQR_line_MHz": 0.053}, "O2": {"Vzz_1e21_V_per_m2": 0.49, "asymmetry": 0.97, "isotope": "17O", "quadrupole_coupling_size_MHz": 0.301, "highest_NQR_line_MHz": 0.08}, "O3": {"Vzz_1e21_V_per_m2": 2.43, "asymmetry": 0.91, "isotope": "17O", "quadrupole_coupling_size_MHz": 1.5, "highest_NQR_line_MHz": 0.404}, "O4": {"Vzz_1e21_V_per_m2": -13.0, "asymmetry": 0.67, "isotope": "17O", "quadrupole_coupling_size_MHz": 8.07, "highest_NQR_line_MHz": 2.26}}}, "ground_state": {"method": "r²SCAN+rVV10", "program": "dft", "energy_above_hull_meV_per_atom": 393, "magnetic_order": "none"}, "notes_on_the_results": {"notes": ["Among the atoms of N, Vzz lies along 2 different directions.", "By Löwdin's projections, N's p orbital along the axis of Vzz holds 1.49 electrons, and the two across it 1.21 each on average. These counts move charge from anions to cations, so they compare only between sites with like neighbours, and to about 0.03 electron. In our tests such counts followed large changes of a gradient, but not always those of about 10%.", "Where the asymmetry is near 1, Vzz's sign and axis say little.", "The remaining notes are on the crystal's structure and ground state.", "Its volume ends 8% smaller than in the measured structure from which it began. The calculation leaves out thermal and zero-point expansion.", "In our tests on crystals of molecules, so narrow a gap in r²SCAN+rVV10 was typically 25 to 40% narrower than HSE06's."]}, "run_times": {"this_property": ["r²SCAN+rVV10 single point with electric field gradients (80 atoms, 60 k-points): 71 s on 16 vCPUs (Intel Xeon).", "r²SCAN+rVV10 single point (80 atoms, 60 k-points): 79 s on 16 vCPUs (Intel Xeon).", "Together these used 40 vCPU-minutes."]}}